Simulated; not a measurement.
{"series": "SiN(C(CH3)(NCH3))(CH3)* → Me-amd* + Si* (Me-amd is N,N'-dimethylacetamidinate, C4H9N2), on the clean faces of conductors", "what_changes": "the face", "about": "These values are gathered from the members' own records, and the series may have further members that aren't given here. A pair of members is compared in the methods that have both. The methods disagree on it if two put it in opposite orders, each by more than any stated margin, and it's otherwise too close to tell if one is within that margin. Signs are counted likewise. A percentage is null where the mean size is within the margin. Agreement between methods doesn't show that they're right.", "quantities": [{"quantity": "the reaction's energy, in eV", "methods_and_checks": ["Plane-wave PAW DFT. rev-vdW-DF2 made the structures and vibrations, from starts that learned potentials proposed, and r²SCAN+rVV10, optB88-vdW and RPBE are single points on those structures. optB88-vdW is close kin to rev-vdW-DF2, so their agreement shows little, and RPBE has no dispersion, so it binds large fragments too weakly. A star marks what is adsorbed. Each fragment is alone in its cell on a clean face, where a film that grows is crowded and rough. Energies are electronic, with no zero-point energy unless they say so. Against 9 binding energies of H, O and small molecules on Ru, Rh and Ir, derived from measurements, the mean absolute error was 0.33 eV (29% of the mean size) in rev-vdW-DF2, 0.49 (43%) in r²SCAN+rVV10, 0.33 (29%) in optB88-vdW and 0.29 (25%) in RPBE. In rev-vdW-DF2, all of them were too strong. RPBE's error is mostly that of NH₃ and two alkanes, which it binds too weakly or not at all. In rev-vdW-DF2, 7 differences between them of over 0.2 eV (0.61 on average) were 25% off, and 100% had the right sign. So rev-vdW-DF2 missed our pass mark (0.2 eV and 25%, with differences under 50% off and 85% right in sign). Trends between faces are barely tested. No measured case had a halogen, a precursor or a large ligand, or was on Mo or a compound."], "members": [{"member": "Co(0001)", "rev-vdW-DF2": -0.03, "r²SCAN+rVV10": 0.27, "optB88-vdW": 0.01, "RPBE": 0.6}, {"member": "CoSi(100)", "rev-vdW-DF2": -0.48, "r²SCAN+rVV10": -0.56, "optB88-vdW": -0.53, "RPBE": -0.81}, {"member": "CoSi₂(110)", "rev-vdW-DF2": 0.18, "r²SCAN+rVV10": 0.21, "optB88-vdW": 0.04, "RPBE": 0.39}, {"member": "CoSi₂(111)", "rev-vdW-DF2": 0.47, "r²SCAN+rVV10": 0.55, "optB88-vdW": 0.47, "RPBE": 0.79}, {"member": "CsCl-type RuSi(110)", "r²SCAN+rVV10": 0.13, "optB88-vdW": 0.22, "RPBE": 0.36}, {"member": "Cu(111)", "rev-vdW-DF2": 0.51, "r²SCAN+rVV10": 0.47, "optB88-vdW": 0.49, "RPBE": 0.87}, {"member": "Ir(111)", "rev-vdW-DF2": -0.35, "r²SCAN+rVV10": -0.3, "optB88-vdW": -0.33, "RPBE": -0.04}, {"member": "IrSi(011)", "rev-vdW-DF2": 0.3, "r²SCAN+rVV10": 0.33, "optB88-vdW": 0.33, "RPBE": 0.39}, {"member": "MnP-type RhSi(011)", "rev-vdW-DF2": 0.13, "r²SCAN+rVV10": 0.17, "RPBE": 0.19}, {"member": "Ni(111)", "rev-vdW-DF2": 0.11, "r²SCAN+rVV10": -0.03, "optB88-vdW": 0.12, "RPBE": 0.61}, {"member": "NiSi(010)", "rev-vdW-DF2": -0.44, "r²SCAN+rVV10": -0.53, "optB88-vdW": -0.43, "RPBE": -0.25}, {"member": "NiSi(111)", "rev-vdW-DF2": -0.3, "r²SCAN+rVV10": -0.33, "optB88-vdW": -0.32, "RPBE": -0.18}, {"member": "NiSi₂(111)", "rev-vdW-DF2": -0.32, "r²SCAN+rVV10": -0.22, "optB88-vdW": -0.4, "RPBE": -0.29}, {"member": "Rh(111)", "rev-vdW-DF2": -0.07, "r²SCAN+rVV10": -0.04, "optB88-vdW": -0.07, "RPBE": 0.24}, {"member": "Ru(0001)", "rev-vdW-DF2": -0.19, "r²SCAN+rVV10": -0.23, "optB88-vdW": -0.24, "RPBE": -0.38}, {"member": "Ru(10-11)", "rev-vdW-DF2": -0.38, "r²SCAN+rVV10": -0.43, "optB88-vdW": -0.38, "RPBE": -0.37}, {"member": "Ru(10-15)", "rev-vdW-DF2": -0.46, "r²SCAN+rVV10": -0.53, "optB88-vdW": -0.45, "RPBE": -0.19}, {"member": "ScSi(010)", "rev-vdW-DF2": -1.08, "r²SCAN+rVV10": -1.27, "optB88-vdW": -1.13, "RPBE": -1.38}, {"member": "δ-Ni₂Si(100)", "note": "SiN(C(CH3)(NCH3))(CH3)* moves an atom of the slab by 0.8 Å, so it doesn't simply lie on the face as that was cut. Si* moves an atom of the slab by 0.76 Å, so it doesn't simply lie on the face as that was cut.", "rev-vdW-DF2": 0.19, "r²SCAN+rVV10": 0.18, "optB88-vdW": 0.2, "RPBE": 0.4}]}, {"quantity": "the barrier, as the rise from the reactants to the highest of them, the top and the products, in eV", "methods_and_checks": ["Plane-wave PAW DFT. rev-vdW-DF2 made the structures and vibrations, from starts that learned potentials proposed, and r²SCAN+rVV10, optB88-vdW and RPBE are single points on those structures. optB88-vdW is close kin to rev-vdW-DF2, so their agreement shows little, and RPBE has no dispersion, so it binds large fragments too weakly. A star marks what is adsorbed. Each fragment is alone in its cell on a clean face, where a film that grows is crowded and rough. Energies are electronic, with no zero-point energy unless they say so. Against 15 barriers of small molecules on Ru, Rh, Ir and NiAl, derived from measurements (three are those of functionals that match molecular beams, one of them RPBE), the mean absolute error was 0.41 eV (46% of the mean size) in rev-vdW-DF2, 0.50 (55%) in r²SCAN+rVV10, 0.35 (39%) in optB88-vdW and 0.16 (18%) in RPBE. On average rev-vdW-DF2 put the 7 from the gas 0.56 eV (77%) too low, the 5 splittings on the surface 0.29 eV (31%) too low and the 3 recombinations 0.28 eV (22%) too high. In rev-vdW-DF2, 29 differences between them of over 0.2 eV (0.87 on average) were 58% off, and 86% had the right sign. So rev-vdW-DF2 missed our pass mark (0.2 eV and 25%, with differences under 50% off and 85% right in sign). RPBE met it. Trends between faces are barely tested. No measured case had a halogen, a precursor or a large ligand, or was on Mo or a silicide."], "members": [{"member": "Co(0001)", "rev-vdW-DF2": 0.22, "r²SCAN+rVV10": 0.56, "optB88-vdW": 0.23, "RPBE": 0.77}, {"member": "CoSi(100)", "note": "On the lowest proposed path DFT found no saddle, and its start relaxed straight to the products.", "r²SCAN+rVV10": 0.08, "optB88-vdW": 0.07, "RPBE": 0.0}, {"member": "CoSi₂(110)", "rev-vdW-DF2": 0.66, "r²SCAN+rVV10": 0.81, "optB88-vdW": 0.57, "RPBE": 1.08}, {"member": "CoSi₂(111)", "rev-vdW-DF2": 1.69, "r²SCAN+rVV10": 2.1, "optB88-vdW": 1.6, "RPBE": 1.84}, {"member": "CsCl-type RuSi(110)", "rev-vdW-DF2": 0.35, "r²SCAN+rVV10": 0.46, "optB88-vdW": 0.38, "RPBE": 0.61}, {"member": "Cu(111)", "rev-vdW-DF2": 0.6, "r²SCAN+rVV10": 0.63, "optB88-vdW": 0.58, "RPBE": 1.04}, {"member": "Ir(111)", "rev-vdW-DF2": 0.1, "r²SCAN+rVV10": 0.25, "optB88-vdW": 0.12, "RPBE": 0.51}, {"member": "IrSi(011)", "rev-vdW-DF2": 0.96, "r²SCAN+rVV10": 1.13, "optB88-vdW": 0.98, "RPBE": 1.21}, {"member": "MnP-type RhSi(011)", "rev-vdW-DF2": 0.83, "r²SCAN+rVV10": 1.01, "optB88-vdW": 0.84, "RPBE": 1.05}, {"member": "Ni(111)", "rev-vdW-DF2": 0.33, "r²SCAN+rVV10": 0.36, "optB88-vdW": 0.32, "RPBE": 0.8}, {"member": "NiSi(010)", "rev-vdW-DF2": 0.43, "r²SCAN+rVV10": 0.43, "optB88-vdW": 0.48, "RPBE": 0.57}, {"member": "NiSi(111)", "note": "The top moves an atom of the slab by 0.98 Å, so it doesn't simply lie on the face as that was cut.", "rev-vdW-DF2": 0.66, "r²SCAN+rVV10": 0.71, "optB88-vdW": 0.73, "RPBE": 0.75}, {"member": "NiSi₂(111)", "rev-vdW-DF2": 0.6, "r²SCAN+rVV10": 0.83, "optB88-vdW": 0.52, "RPBE": 0.68}, {"member": "Rh(111)", "rev-vdW-DF2": 0.3, "r²SCAN+rVV10": 0.43, "optB88-vdW": 0.3, "RPBE": 0.72}, {"member": "Ru(0001)", "rev-vdW-DF2": 0.33, "r²SCAN+rVV10": 0.42, "optB88-vdW": 0.23, "RPBE": 0.08}, {"member": "Ru(10-11)", "rev-vdW-DF2": 0.72, "r²SCAN+rVV10": 0.78, "optB88-vdW": 0.63, "RPBE": 0.42}, {"member": "Ru(10-15)", "rev-vdW-DF2": 0.45, "r²SCAN+rVV10": 0.53, "optB88-vdW": 0.47, "RPBE": 0.62}, {"member": "ScSi(010)", "r²SCAN+rVV10": 0.11, "optB88-vdW": 0.07, "RPBE": 0.06}, {"member": "δ-Ni₂Si(100)", "note": "SiN(C(CH3)(NCH3))(CH3)* moves an atom of the slab by 0.8 Å, so it doesn't simply lie on the face as that was cut. Si* moves an atom of the slab by 0.76 Å, so it doesn't simply lie on the face as that was cut.", "rev-vdW-DF2": 0.61, "r²SCAN+rVV10": 0.61, "optB88-vdW": 0.63, "RPBE": 0.92}]}]}